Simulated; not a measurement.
{"formula": "CuClF10", "space_group": "P2_1/c", "property": "spin–orbit splittings at the band edges", "method": {"name": "r²SCAN with spin–orbit coupling", "program": "dft", "known_error": "In our tests on 11 semiconductors with no atom heavier than tellurium, r²SCAN's split-off energies were typically 5% under the measured ones (in Carrier and Wei, arXiv:cond-mat/0403409), while its gaps are usually too narrow, and its spin splittings have had only one test against measurement (Sakano et al., arXiv:1205.3005)."}, "notes": ["The bands, and so the gap, were made self-consistent with spin–orbit coupling, with no atom moved.", "The crystal has an inversion, which with time reversal keeps every level twofold, so no band's spins are split.", "Coordinates of k are in the reciprocal axes of the conventional cell.", "The remaining notes are on the crystal's structure and ground state.", "r²SCAN+rVV10 puts Cu's and Ag's filled d levels too high, so such a compound's gap is typically 1 to 2 eV too narrow, and can close."], "values": {"r²SCAN_gap_without_the_coupling_eV": 0.41, "r²SCAN_gap_with_the_coupling_eV": 0.4, "valence_top_at": "zone-boundary point k = (0.5, 0, 0)", "conduction_bottom_at": "Γ", "valence_spin_splitting_meV": 0, "valence_spin_splitting_coefficient_α_eV_Å": 0, "conduction_spin_splitting_meV": 0, "conduction_spin_splitting_coefficient_α_eV_Å": 0}, "structure": {"cell": {"a": 4.31, "b": 8.787, "c": 8.095, "beta": 97.46}, "sites": [["Cu", "2a", 0, 0, 0], ["Cl", "2d", 0.5, 0, 0.5], ["F", "4e", 0.0403, 0.1652, 0.8852], ["F", "4e", 0.2348, 0.5965, 0.3748], ["F", "4e", 0.2387, 0.0458, 0.3484], ["F", "4e", 0.2927, 0.6422, 0.0416], ["F", "4e", 0.331, 0.1045, 0.6235]], "relaxed_in": "r²SCAN+rVV10", "starting_structure": "a calculated one from the Materials Project"}, "ground_state": {"method": "r²SCAN+rVV10", "program": "dft", "energy_above_hull_meV_per_atom": 102, "magnetic_order": "none"}, "notes_on_the_results": {"notes": ["Without the coupling, neither edge is a threefold level that lies clear of the other bands, so no split-off energy is given."]}, "run_times": {"this_property": ["r²SCAN single point (24 atoms, 45 k-points): 9 s on 4 vCPUs (AMD EPYC).", "r²SCAN single point (24 atoms, 120 k-points): 10 s on 16 vCPUs (AMD EPYC).", "r²SCAN single point with band energies, 2 runs (24 atoms, 84 k-points): 9 s (bands at 20 k-points) and 24 s (bands at 148 k-points) on 16 vCPUs (AMD EPYC).", "r²SCAN+SOC single point with band energies (24 atoms, 63 k-points, with a search for the band edges over many further k-points): 30 s on 16 vCPUs (Intel Xeon).", "Together these used 20 vCPU-minutes."]}}